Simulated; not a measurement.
{"formula": "SrIn2S4", "space_group": "Fddd", "property": "point defect", "of": {"defect": "In on S's site", "site": ["S", "32h", 0.0182, -0.0014, 0.6628]}, "method": {"name": "r²SCAN+rVV10 supercell at one k-point, searched from several starting structures in PBEsol, corrected for its size, and set against HSE06's band edges", "program": "VASP 6.6.1, with our DFT code for the band edges and the permittivity, and pydefect 0.10.1 for the correction"}, "notes": ["Charges from +3 to −3 were calculated, in a supercell of 56 atoms whose images lie 12.3 Å apart. There, at one mean-value k-point, away from Γ, VASP relaxed 24 defect structures with PBEsol, and then, with r²SCAN+rVV10, the best at each charge that the defect held. A relaxation stops, often at its first step in the second functional, once it is predicted to gain under 4 meV more in the first or 8 meV in the second, and that gain is counted. One that runs out of steps may have up to 50 meV left. The size correction (after Kumagai and Oba) uses a static permittivity of 8.1 to 10.9 by axis. Of three sites it is on the one that is lowest at a charge of −3, by 0.21 and 0.34 eV in PBEsol. Its other charges were started only there, and on another site its levels may differ. Of the four sites that S has, only three were calculated.", "The remaining notes are on the crystal's structure and ground state.", "The gap in r²SCAN+rVV10 is typically 20 to 30% too narrow, by our tests."], "structure": {"origin_choice": 2, "cell": {"a": 13.066, "b": 20.901, "c": 21.098}, "sites": [["Sr", "8a", 0.125, 0.125, 0.125], ["Sr", "8b", 0.125, 0.125, 0.625], ["Sr", "16f", 0.125, 0.3717, 0.125], ["In", "32h", 0.0911, 0, 0.9464], ["In", "32h", 0.1242, 0.2507, 0.488], ["S", "32h", -0.0011, 0.0895, 0.9997], ["S", "32h", 0.006, 0.0016, 0.1565], ["S", "32h", 0.0014, 0.0888, 0.5], ["S", "32h", 0.0182, -0.0014, 0.6628]], "relaxed_in": "r²SCAN+rVV10", "starting_structure": "a measured one from the Crystallography Open Database"}, "values": {"host_band_gap_eV": 3.22, "stable_charges": null, "transition_levels": [{"charges": "+3/+2", "above_valence_band_eV": 1.04, "below_conduction_band_eV": 2.18}, {"charges": "+2/+1", "above_valence_band_eV": 1.08, "below_conduction_band_eV": 2.14}, {"charges": "+1/0", "above_valence_band_eV": 2.35, "below_conduction_band_eV": 0.87}, {"charges": "0/-1", "above_valence_band_eV": 2.45, "below_conduction_band_eV": 0.77}], "formation_energy_with_fermi_level_at_valence_band_top_eV": {"+3": null, "+2": null, "+1": null, "0": 2.79, "-1": 5.24, "-2": 8.5, "-3": 11.79}, "formation_energy_with_fermi_level_in_mid_gap_eV": null, "growth_for_these_energies": {"favours_the_defect": "most", "chemical_potentials_from_elements_at_0_K_eV": {"In": -0.14, "S": -1.27}, "in_equilibrium_with": ["solid SrS from the Materials Project", "solid InS from the Materials Project"]}, "opposite_growth": {"chemical_potentials_from_elements_at_0_K_eV": {"In": -2.05, "S": 0.0}, "in_equilibrium_with": ["elemental S", "solid SrS from the Materials Project"], "adds_to_formation_energy_eV": 3.18}, "unpaired_electrons": {"+3": null, "+2": null, "+1": null, "0": 1, "-1": 0}}, "ground_state": {"method": "r²SCAN+rVV10", "program": "our DFT code", "energy_above_hull_meV_per_atom": 0, "magnetic_order": "none"}, "notes_on_the_results": {"notes": ["Aligned by the mean electrostatic potential, HSE06's valence-band top lies 0.39 eV below r²SCAN+rVV10's, and its conduction-band bottom 0.17 eV above r²SCAN+rVV10's, whose gap is 2.66 eV with the supercell's settings. Unless it is said below, a deep level stays put while those edges move, so its depth changes by that edge's shift.", "At a charge of −1, it has 3 In at 2.68 to 3.07 Å and 1 Sr at 3.12 Å, where S had 2 In at 2.42 to 2.51 Å and 2 Sr at 3.10 Å (of which 1 Sr is now 3.85 Å away), and lies 0.8 Å off the site. At a charge of 0, with one unpaired electron and 45% of the atoms' spin on one In, it has 3 In at 2.68 to 3.34 Å, 2 S at 2.80 to 3.24 Å and 2 Sr at 3.29 to 3.53 Å, where S had 2 In at 2.42 to 2.51 Å, 2 Sr at 3.10 Å and 1 S at 3.21 Å, and lies 0.4 Å off the site, and one S atom has moved 0.9 Å towards the defect's site. At a charge of +1, it has 4 In at 2.70 to 3.42 Å, 2 S at 2.76 Å and 2 Sr at 3.51 to 3.55 Å, where S had 2 In at 2.42 to 2.51 Å and 2 Sr at 3.10 Å, and lies 0.5 Å off the site, and 2 S atoms have moved 0.8 Å towards the defect's site. At a charge of +2, with one unpaired electron and 50% of the atoms' spin on two In, it has 2 S at 2.74 Å and 2 In at 2.74 to 2.93 Å, where S had 2 In at 2.42 to 2.51 Å and 2 Sr at 3.10 Å (of which 2 Sr are now 3.50 to 4.15 Å away), and lies 1.3 Å off the site, and one In atom has moved 1.1 Å away from the defect's site. At a charge of +3, it has 3 S at 2.53 to 2.75 Å and 2 In at 2.79 to 3.07 Å, where S had 2 In at 2.42 to 2.51 Å and 2 Sr at 3.10 Å (of which 2 Sr are now 3.48 to 4.53 Å away), and lies 1.7 Å off the site, and one In atom has moved 1.4 Å away from the defect's site.", "At a charge of −3 it or the atoms near it can rearrange, but the best such structure that was found misses being stable by 0.11 eV where it comes nearest: it has 3 In at 2.68 to 2.93 Å, 1 S at 2.70 Å and 2 Sr at 3.25 to 3.71 Å, where S had 2 In at 2.42 to 2.51 Å and 2 Sr at 3.10 Å, and lies 0.7 Å off the site, and one S atom has moved 0.9 Å towards the defect's site.", "Where this defect's charge is +3, +2 or −3, an atom has left its site, or a carrier lies some way off, so the defect has no clear centre. The size correction's point charge is then put at whichever of several places, among the defect's parts, makes the correction largest. One point charge describes so extended a defect only roughly, so those energies and their levels are less sure.", "A separate search, for the crystal's doping limits, found this defect lower at a charge of +3, +2 and +1, though perhaps on another site. So a stable charge or a level may be missing or wrong here.", "With the Fermi level near enough to the valence-band top its energy is below zero, so it would form until it had pushed the Fermi level back.", "The size correction reaches 1.9 eV, so the energy at a charge of +3 is less sure. The charges +2 and 0 are stable by 0.05 eV at most, which is within this method's error, so they may not all be stable. No charge more positive than +3 was calculated, though it may reach one, so a level may be missing, and the formation energy too high. Only the nearest neighbours are listed, so longer bonds may be left out. HSE06 often makes so wide a gap too narrow, by a few tenths of an eV or, in the widest, by over 2 eV, so levels may lie further from one edge or both than is given, and one just inside the true gap may be missed. The edges' error also passes into the formation energies of charged states, and of those with a shallow or localised carrier.", "At some charges this defect may have a lower structure than the one that is described here, on this site or another. So the values that this is likeliest to change aren't given, and the others are for the structures that were found."], "on_the_method": {"known_error": "This sort of defect wasn't checked systematically, but donors' levels deeper than 0.1 eV were 0.4 eV from measured ones on average, and anion vacancies' 0.6 eV; formation energies were 0.5 eV off for Schottky and Frenkel pairs, nearly all in halides, and a like calculation of neutral oxygen vacancies was 0.8 eV off."}}, "run_times": {"this_property": ["Our DFT code, r²SCAN single point, 2 runs (56 atoms): 15 s (2×2×2 k-mesh) and 24 s (3×3×3 k-mesh) on 16 vCPUs (AMD EPYC).", "Our DFT code, r²SCAN single point with band energies, 2 runs (56 atoms, 2×2×2 k-mesh): 33 s (bands at 11 k-points) and 68 s (bands at 36 k-points) on 16 vCPUs (AMD EPYC).", "Our DFT code, HSE06 single point with band energies (56 atoms, 4 k-points, bands at 2 k-points): 4.2 min on 32 vCPUs (AMD EPYC).", "Our DFT code, r²SCAN single point with band energies (56 atoms, 3×3×3 k-mesh, bands at 4 k-points): 26 s on 16 vCPUs (AMD EPYC).", "Our DFT code, r²SCAN DFPT Γ-point phonons, permittivity and Born charges with their ground state (56 atoms, 16 k-points, further k-points of its own for the field's response): 10 min on 16 vCPUs (AMD EPYC).", "pydefect, finite-size charge corrections, 29 runs: 2 to 4 s each on 4 vCPUs, summing to 72 s.", "Its runs, timed or not, include those on the perfect crystal, and any on an element, but not those behind its hull of competing phases."]}}